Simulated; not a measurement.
{"formula": "Li2Mg2P3O9N", "space_group": "P2_13", "property": "point defect", "of": {"defect": "O vacancy", "site": ["O", "12b", 0.0094, 0.8861, 0.2099]}, "method": {"name": "DD-RSH-CAM supercell at one k-point, with the atoms held where r²SCAN left them after a search in PBEsol, and corrected for its size", "program": "VASP 6.6.1, with our DFT code for the band gap and the permittivities, and pydefect 0.10.1 for the correction", "known_error": "Seven anion vacancies' levels were 0.2 eV from measured ones on average."}, "notes": ["Charges from +4 to −2 were calculated, in a supercell of 68 atoms whose images lie 9.1 Å apart. There, at one mean-value k-point, away from Γ, VASP relaxed 14 defect structures with PBEsol, and then, with r²SCAN, the best at each charge that the defect held. A relaxation stops, often at its first step in the second functional, once it is predicted to gain under 4 meV more in the first or 8 meV in the second, and that gain is counted. One that runs out of steps may have up to 50 meV left. The size correction (after Kumagai and Oba) uses a static permittivity of 6.3. Of three sites it is on the one that is lowest at a charge of +2, by 0.13 and 0.70 eV in PBEsol. Its other charges were started only there, and on another site its levels may differ.", "The remaining notes are on the crystal's structure and ground state.", "The gap in r²SCAN is typically 20 to 30% too narrow, by our tests."], "caution": "Some of these results are doubtful; see the notes after them.", "values": {"host_band_gap_eV": 10.15, "stable_charges": [2, 0, -1, -2], "further_charges_may_be_stable": true, "transition_levels": [{"charges": "+2/0", "above_valence_band_eV": 4.68, "below_conduction_band_eV": 5.47}, {"charges": "0/-1", "above_valence_band_eV": 8.04, "below_conduction_band_eV": 2.11}, {"charges": "-1/-2", "above_valence_band_eV": 8.63, "below_conduction_band_eV": 1.52}]}, "structure": {"cell": {"a": 9.107}, "sites": [["Li", "4a", 0.0583, 0.0583, 0.0583], ["Li", "4a", 0.8345, 0.8345, 0.8345], ["Mg", "4a", 0.4018, 0.4018, 0.4018], ["Mg", "4a", 0.5806, 0.5806, 0.5806], ["P", "12b", 0.092, 0.2665, 0.347], ["O", "12b", -0.005, 0.6342, 0.1019], ["O", "12b", 0.0094, 0.8861, 0.2099], ["O", "12b", 0.0389, 0.7999, 0.8233], ["N", "4a", 0.2025, 0.2025, 0.2025]], "relaxed_in": "r²SCAN", "starting_structure": "a calculated one from the Open Quantum Materials Database"}, "ground_state": {"method": "r²SCAN", "program": "our DFT code", "energy_above_hull_meV_per_atom": 1, "magnetic_order": "none"}, "notes_on_the_results": {"notes": ["VASP then ran DD-RSH-CAM on five of the defect's structures and on the perfect cell, with the atoms held. Those are the states that were stable in r²SCAN or might become so, and the hybrid hasn't tested any other charge. The valence-band top is the perfect cell's highest level, moved by r²SCAN's step from its k-point to the true top, and the gap of 10.1 eV is DD-RSH-CAM's by our DFT code. DD-RSH-CAM's share of exact exchange falls from 100% at short range to 39% at long range, which is the inverse of the crystal's electronic permittivity, and is half way between at 0.3 Å.", "As the Fermi level rises through the gap, the defect's charge seems to go from +2 to 0, then −1, then −2. (+2/0) lies 4.68 eV above the valence-band top and 5.47 eV below the conduction-band bottom. It takes more than one electron at once (negative U), and there the charge +1 lies 0.37 eV higher. (0/−1) lies 8.04 eV above the valence-band top and 2.11 eV below the conduction-band bottom. (−1/−2) lies 8.63 eV above the valence-band top and 1.52 eV below the conduction-band bottom.", "Counting from the valence-band top, the study from r²SCAN's energies, in HSE06's gap of 7.5 eV, has (+2/0) at 2.56 eV; (0/−1) at 5.96 eV; (−1/−2) at 6.70 eV. That puts (+2/0) 4.89 eV, (0/−1) 1.49 eV and (−1/−2) 0.75 eV below HSE06's conduction-band bottom.", "At a charge of +2, its nearest P (at first 1.52 Å away) moves about 0.85 Å outwards, and one O and one P have formed a bond of 1.69 Å. At a charge of 0, its nearest P (at first 1.52 Å away) moves about 0.25 Å inwards. At a charge of −1, with one unpaired electron and 58% of the atoms' spin on one P, its nearest P (at first 1.52 Å away) moves about 0.55 Å inwards. At a charge of −2, its nearest P (at first 1.52 Å away) moves about 0.65 Å inwards.", "At a charge of +1, DD-RSH-CAM leaves a force of 1.7 eV/Å, net of any in the perfect cell, on an atom of a localised state that misses being stable by 0.37 eV, so that state might gain up to some tenths of an eV by relaxing.", "The study in r²SCAN has these doubts, which the hybrid hasn't tested. A separate search, for the crystal's doping limits, found this defect lower, with a formation energy at the valence-band top of 20.22 eV at a charge of −3 and 27.78 eV at −4, though perhaps on another site. So a stable charge or a level may be missing or wrong here.", "In the study in r²SCAN, the last electron at a charge of −1 and −2 is bound hardly more deeply, if at all, than one that traps itself in the perfect crystal, which gains 1.62 eV with its self-interaction avoided. So it may belong or pass to the host, and those charges may not be stable. In our tests on nine oxides of Zn, Cd or main-group metals, DD-RSH-CAM's gap was always wider than the measured one, by 0.7 eV on average. So this gap may be too wide, and levels may lie nearer one edge or both than is given."]}, "run_times": {"this_property": ["Our DFT code, r²SCAN DFPT permittivity and Born charges with their ground state (68 atoms, 3×3×3 k-mesh, further k-points of its own for the field's response): 49 s on 16 vCPUs (Intel Xeon).", "Our DFT code, RPA@r²SCAN dielectric matrix at one q-point with its ground state (68 atoms, 1 k-point, 3,151 empty bands, 100 eV screening cutoff): 3.0 min on 16 vCPUs (Intel Xeon).", "Our DFT code, DD-RSH-CAM single point (68 atoms, 2×2×2 k-mesh): 3.4 min on 16 vCPUs (Intel Xeon).", "Our DFT code, DD-RSH-CAM's screened stand-in single point with band energies (68 atoms, 2×2×2 k-mesh, bands at 1 k-point): 4.7 min on 16 vCPUs (Intel Xeon).", "Our DFT code, r²SCAN single point (68 atoms, 3×3×3 k-mesh): 12 s on 16 vCPUs (Intel Xeon).", "Our DFT code, HSE06 single point with band energies (68 atoms, 2×2×2 k-mesh, bands at 1 k-point): 4.1 min on 16 vCPUs (Intel Xeon).", "Our DFT code, r²SCAN single point with band energies (68 atoms, 32 k-points, bands at 4 k-points): 18 s on 16 vCPUs (Intel Xeon).", "Our DFT code, r²SCAN DFPT Γ-point phonons, permittivity and Born charges with their ground state (68 atoms, 3×3×3 k-mesh, further k-points of its own for the field's response): 9.4 min on 16 vCPUs (Intel Xeon).", "pydefect, finite-size charge corrections, 21 runs: 2 to 4 s each on 4 vCPUs, summing to 49 s.", "Its runs, timed or not, include those on the perfect crystal, and the semilocal search for the defect's structures."]}}